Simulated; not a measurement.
{"formula": "Na2TeCl6", "space_group": "R-3", "property": "refractive index and optical absorption", "method": {"name": "r²SCAN with spin–orbit coupling, by independent particles, with the shift that would give HSE06's gap without the coupling, and without excitons, local fields or phonons", "program": "dft", "known_error": "In our tests it missed 15 measured gaps of compounds of Tl, Pb or Bi by 0.4 eV on average, mostly too low, and eight refractive indices were 4% too high."}, "notes": ["Each transition is smeared by 0.1 eV, which limits how well an onset is placed.", "Local fields would lower the index and the absorption most for light polarised perpendicular to its layers. In our tests on four layered semiconductors, that index less the one within the layers was 0.2 to 0.6 too high, so a large birefringence may be half the real one, and a small one many times too small or of the wrong sign.", "The onsets share the error of HSE06's gap. In our tests on 150 semiconductors to which it gave 1 to 4 eV, HSE06 missed the measured gap by 0.3 eV on average, and was up to about 1 eV too narrow in ionic ones.", "The remaining notes are on the crystal's structure and ground state.", "The gap of a halide in r²SCAN+rVV10 is typically 25 to 35% too narrow, by our tests.", "With spin–orbit coupling a gap in r²SCAN+rVV10 is usually too narrow, so it needn't be nearer the real one than the gap without."], "structure": {"cell": {"a": 6.859, "c": 17.353}, "sites": [["Na", "6c", 0, 0, 0.3251], ["Te", "3a", 0, 0, 0], ["Cl", "18f", 0.0156, 0.3158, 0.0833]], "relaxed_in": "r²SCAN+rVV10", "starting_structure": "a calculated one, made by putting other elements into a structure from the Materials Project or the Crystallography Open Database and relaxing it with the learned potential PET-OMat"}, "values": {"refractive_index_at_long_wavelengths": 2.01, "electronic_permittivity": 4.02, "refractive_index_at_589_nm": 2.12, "refractive_index_at_589_nm_by_polarisation": {"across c": 2.13, "along c": 2.11}, "birefringence_at_long_wavelengths": 0.023, "birefringence_at_589_nm": 0.018, "abbe_number": 11, "onset_of_direct_absorption_at_1_per_μm_eV": 3.63, "onset_above_band_gap_eV": 0.11, "onset_of_direct_absorption_at_10_per_μm_eV": 3.63, "direct_absorption_at_589_nm_per_μm": 0, "efficiency_of_an_ideal_solar_cell_0.5_μm_thick_by_direct_absorption_percent": 0.7}, "ground_state": {"method": "r²SCAN+rVV10", "program": "dft", "energy_above_hull_meV_per_atom": 7, "magnetic_order": "none"}, "notes_on_the_results": {"notes": ["Every transition is moved up by 0.53 eV, which without the coupling would make the least direct gap 3.86 eV, as in HSE06. The coupling narrows r²SCAN's least direct gap by 0.24 eV, to 3.10 eV, which the shift makes 3.63 eV. It narrows r²SCAN's band gap by 0.34 eV, and the same change turns the 3.86 eV in HSE06 into 3.51 eV.", "Up to 11 eV, the mean ε₂, smoothed by 0.1 eV, has peaks of 5.9 at 3.7 eV, 7.5 at 4.4 eV and 6.2 at 6.3 eV.", "Without the coupling, by the same functional and shift, absorption would reach 1 per μm at 3.86 eV, which is at its band gap of 3.86 eV; the index at 589 nm would be 2.11; the Abbe number would be 11.8; a film's efficiency would be 0.1%."]}, "run_times": {"this_property": ["r²SCAN single point, 2 runs (9 atoms): 8 s (50 k-points) and 11 s (196 k-points) on 4 vCPUs.", "r²SCAN single point with band energies, 2 runs (9 atoms, 50 k-points): 9 s (bands at 41 k-points) and 9 s (bands at 17 k-points) on 4 vCPUs.", "HSE06 single point with band energies (9 atoms, 3×3×3 k-mesh, bands at 4 k-points): 12 s on 16 vCPUs (AMD EPYC).", "r²SCAN+SOC single point with band energies (9 atoms, 50 k-points, with a search for the band edges over many further k-points): 8 s on 16 vCPUs (AMD EPYC).", "r²SCAN+SOC single point with independent-particle optics (9 atoms, 100 k-points, 2,700-point k-mesh for the optics, 162 bands): 4.1 min on 16 vCPUs (AMD EPYC).", "r²SCAN single point with independent-particle optics (9 atoms, 100 k-points, 2,700-point k-mesh for the optics, 81 bands): 35 s on 16 vCPUs (AMD EPYC).", "r²SCAN single point with independent-particle optics (9 atoms, 4×4×4 k-mesh, 81 bands, k·p interpolation between the k-points): 32 s on 4 vCPUs (Intel Xeon).", "Together these used 85 vCPU-minutes."]}}